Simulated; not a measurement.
{"formula": "SrIrO3", "space_group": "Pnma", "property": "dilute substitutional solute", "of": {"solute": "Mn"}, "method": {"name": "r²SCAN supercell, relaxed in a fixed cell and corrected for its strain", "program": "dft", "known_error": "In pure non-magnetic metals, plain r²SCAN missed 22 measured heats of solution by 0.13 eV on average and up to 0.5, 32 changes of volume by 0.6 Å³ and up to 3.8, with transition metals' the worst, and 18 bindings with a vacancy by 0.07 eV and up to 0.2, and all three heats at saturation were 0.3 to 0.7 eV too high; no compound was checked; no magnet was checked in this functional."}, "notes": ["One atom of Mn took the place of one of Ir or Sr or O in a ferromagnetic supercell of 80 atoms that repeats every 11.2 Å, and the atoms were relaxed in the fixed cell. Each of four unlike sites was calculated.", "An element's sites are numbered in the order in which the structure lists them.", "The values leave out spin–orbit coupling.", "The remaining notes are on the crystal's structure and ground state.", "A real form can lie above another if it is made at high pressure or temperature. DFT can also misrank two forms, as r²SCAN puts rutile above anatase, and hcp Co above bcc.", "Without a U, r²SCAN can turn an insulating oxide or halide with moments into a metal.", "r²SCAN can give a metal moments that are too large, or that the real one lacks, and can choose the wrong order."], "caution": "The crystal's structure or ground state is in some doubt; see the notes after the results.", "values": {"replaces": "Ir", "heat_of_solution_from_its_element_eV": -3.89, "chemical_potential_of_the_replaced_atom_for_that_heat_from_its_element_eV": 0.0, "heat_of_solution_at_saturation_eV": 0.09, "change_of_volume_Å3_per_solute_atom": -3.2, "solute_moment_μB": -3.2}, "structure": {"cell": {"a": 5.594, "b": 7.883, "c": 5.581}, "sites": [["Sr", "4c", 0.0381, 0.25, 0.4932], ["Ir", "4a", 0, 0, 0], ["O", "4c", 0.4874, 0.25, 0.5751], ["O", "8d", 0.208, 0.5385, 0.7078]], "relaxed_in": "r²SCAN", "starting_structure": "a calculated one from the Materials Project"}, "ground_state": {"method": "r²SCAN", "program": "dft", "energy_above_hull_meV_per_atom": 50, "magnetic_order": "ferromagnetic"}, "notes_on_the_results": {"notes": ["Its heat of solution on Ir is −3.89 eV, counted from antiferromagnetic δ-Mn (space group Im-3m, lower in r²SCAN than its usual form), so dissolving it gives off heat. By these energies the host lies above a mixture of other phases, and so can't grow in equilibrium. The conditions that those would set stand in for its growth, with a chemical potential, counted from the element at 0 K, of 0.00 eV for Ir. The heat would be −1.56 eV on Sr, 2.75 eV on O1 and 3.25 eV on O2. At saturation the heat on Ir is 0.09 eV, with chemical potentials, counted from the elements at 0 K, of −3.98 eV for Mn and 0.00 eV for Ir, in equilibrium with elemental Ir, solid IrO₂ from the Materials Project, solid Sr₅Ir₃O₁₂ (structure by analogy) and solid Sr₇Mn₄O₁₅ from the Materials Project. That heat depends on how stable solid Sr₅Ir₃O₁₂ really is, for which only a predicted structure was used. The higher the heat at saturation, the less dissolves. The host lies 39 meV per atom above its competing phases of other formulas, and is taken as level with them for the chemical potentials, which is a convention: setting them by the host and some of those phases could move a heat by many times that much.", "With the Mn on Ir, relaxing moves the nearest atoms: 6 O by 0.02 Å inwards. The Mn stays on the site, and as nearest neighbours has 6 O at 2.00 Å. By the cell's stress and the host's bulk modulus, each atom of Mn would shrink the crystal by 3.2 Å³, or 26% of a mean atom's volume. The Mn has a moment of 3.21 μB, against the host's. It changes the crystal's net moment by −3.74 μB.", "On Sr the Mn would change the volume by −7.7 Å³, has a moment of 4.08 μB against the host's, and has 8 O at 2.10 to 2.99 Å. On O1 it would change the volume by +12.3 Å³, ends 1.13 Å off the site, has a moment of 3.16 μB against the host's, and has 2 O at 2.00 Å and 2 Ir at 2.29 Å. On O2 it would change the volume by +13.9 Å³, ends 1.07 Å off the site, has a moment of 3.23 μB against the host's, and has 3 O at 1.93 to 2.27 Å and 1 Ir at 2.31 Å.", "No site between the atoms was calculated. Each cell was relaxed again after the Mn had been pushed 0.3 Å off its place, so that no symmetry could hold it. That lowered the cell's energy by 0.26 eV for the lone Mn on O1, and the results above are for that form. A lower form may still have been missed. Zero-point motion and the entropy of vibrations are left out.", "The remaining notes are on the crystal's structure and ground state.", "The crystal lies 50 meV per atom above another structure of this formula, one built by analogy with a form of CaIrO₃, in space group Cmcm.", "The moments vanish in a run with spin–orbit coupling, so the magnetic order that is given may exist only without it."]}, "run_times": {"this_property": ["Choice of a supercell: 2 s on 16 vCPUs (AMD EPYC).", "r²SCAN single point (20 atoms, 576 k-points, spin-polarised): 1.7 min on 4 vCPUs (Intel Xeon 6975P-C).", "r²SCAN single point, 17 runs (spin-polarised): from 33 s (20 atoms, 576 k-points) to 12 min (80 atoms, 144 k-points) on 16 vCPUs (AMD EPYC), summing to 58 min.", "r²SCAN relaxation in a fixed cell, 14 runs (80 atoms, 16 k-points, spin-polarised): from 77 s (5 steps) to 8.7 min (20 steps) on 16 vCPUs (AMD EPYC), summing to 41 min.", "Together these used 27 vCPU-hours.", "Its runs, timed or not, include those on the perfect crystal, but not any shared ones behind its elements' energies and its competing phases."]}}